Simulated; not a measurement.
{"formula": "Nb3Rh3Pd2", "space_group": "Immm", "property": "electric field gradients and quadrupole couplings", "method": {"name": "r²SCAN", "program": "our DFT code", "known_error": "In our tests on 74 crystals, 83 quadrupole couplings of various elements lay typically 10% from the measured ones, and within 25% four times in five, though small ones can be far off."}, "notes": ["The gradients are for atoms at rest. Vzz is the tensor's principal value of largest size. A coupling is the size of eQVzz/h, for the isotope's tabulated quadrupole moment Q (Stone, IAEA, INDC(NDS)-0833, 2021). A site's number counts its element's sites in the structure's order.", "The gradient at Pd is what is left of large parts that cancel. In our repeats of gradients over 0.3 × 10²¹ V/m² that passed our other checks, our DFT code's and VASP's sizes differed by over a quarter at 3 of 36 sites of Pd and 12 of 55 of Pt."], "caution": "Some of these results are doubtful; see the notes after them.", "structure": {"cell": {"a": 3.843, "b": 3.919, "c": 16.311}, "sites": [["Nb", "2a", 0, 0, 0], ["Nb", "4j", 0.5, 0, 0.3724], ["Rh", "2c", 0.5, 0.5, 0], ["Rh", "4j", 0.5, 0, 0.1234], ["Pd", "4i", 0, 0, 0.2507]], "relaxed_in": "r²SCAN", "starting_structure": "a calculated one from the Alexandria database"}, "values": {"sites": {"Nb1": {"Vzz_1e21_V_per_m2": -0.73, "asymmetry": 0.28, "Vzz_axis": "along c", "isotope": "93Nb", "quadrupole_coupling_size_MHz": 5.62, "highest_NQR_line_MHz": 0.93}, "Nb2": {"Vzz_1e21_V_per_m2": 1.3, "asymmetry": 0.0, "Vzz_axis": "along b", "isotope": "93Nb", "quadrupole_coupling_size_MHz": 10.0, "highest_NQR_line_MHz": 1.67}, "Rh1": {"Vzz_1e21_V_per_m2": -2.07, "asymmetry": 0.29}, "Rh2": {"Vzz_1e21_V_per_m2": 7.54, "asymmetry": 0.73}, "Pd": {"Vzz_1e21_V_per_m2": 1.71, "asymmetry": 0.98, "isotope": "105Pd", "quadrupole_coupling_size_MHz": 27.3, "highest_NQR_line_MHz": 7.24}}}, "ground_state": {"method": "r²SCAN", "program": "our DFT code", "energy_above_hull_meV_per_atom": 51, "magnetic_order": "none"}, "notes_on_the_results": {"notes": ["By Löwdin's projections, Nb1's d orbitals hold 4.20 electrons, and dxy + dx²−y² − (dxz + dyz)/2 − dz² is −0.13, with z along the axis of Vzz; Nb2's d orbitals hold 4.17 electrons, and dxy + dx²−y² − (dxz + dyz)/2 − dz² is +0.01, with z along the axis of Vzz. These counts move charge from anions to cations, so they compare only between sites with like neighbours, and to about 0.03 electron. A positive imbalance makes Vzz more positive, but uneven p orbitals, which aren't counted, often outweigh it.", "At Rh1, Rh2 and Pd, a coarser mesh of k-points may change the gradient by up to a quarter, or by 0.04 × 10²¹ V/m² where it is small.", "Where the asymmetry is near 1, Vzz's sign and axis say little."]}, "run_times": {"this_property": ["Our DFT code, r²SCAN single point with electric field gradients, 2 runs (8 atoms): 15 s (1,600 k-points) and 23 s (3,087 k-points) on 16 vCPUs (AMD EPYC).", "Our DFT code, r²SCAN single point (8 atoms, 720 k-points): 39 s on 4 vCPUs (Intel Xeon).", "Together these used 13 vCPU-minutes."]}}